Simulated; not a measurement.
{"material": "amorphous La₅₆Al₄₄ oxynitride with 30% N", "family": "amorphous high-κ oxides", "design": {"base": "La", "second": "Al", "second_percent": 44, "third": null, "third_percent": 0, "fourth": null, "fourth_percent": 0, "nitrogen": 30}, "nominal_atomic_percent": {"Al": 19.09, "La": 24.3, "N": 16.98, "O": 39.62}, "method": "One cell of this glass, which learned potentials quenched from the melt and DFT then relaxed. One cell's values scatter about the glass's. Springs kept the hot anions from pairing. So fast a quench leaves more disorder than a real glass has, and the composition may really crystallise or unmix. VASP then calculated the cells in r²SCAN+rVV10 at one k-point, without spin. A cell counts as relaxed if no force is over 0.15 eV/Å. A learned potential proposes how the ions follow a strain or a field, and directions in which it slides are pinned. That can leave one cell's modulus a fifth too high. The moduli are Voigt's averages, an upper bound. Neighbours are counted within 1.32 times the cation's usual distance to its three nearest anions, and their means are over the cations. The mean bond length averages each kind of bond's median. The formation energy is from the elements' crystals and molecules, whose runs had their own cutoff and k-meshes, with no correction. The electrons' responses are plain r²SCAN's. The spectrum is of independent electrons on a finer mesh, with the empty bands raised by HSE06's shift. Tauc's line is fitted where α is 30,000 to 200,000 per cm, and no gap is given where it ends well below the cells' lowest transitions. The index is at 633 nm, from ε∞ in a finite field, with that spectrum's dispersion.", "check_against_measurements": {"summary": "Against measurements on dense films and bulk glasses of oxides and oxynitrides, this method's mean error, and its root-mean-square error in a change, were: density 1% low and 5% (45 cases); Young's modulus 18% low and 21% (29 cases); index 1% high and 3% (34 cases); dielectric constant κ 3% low and 37% (76 cases); Tauc gap 13% low and 23% (31 cases, and 1 with no value). Over amorphous materials of all sorts, they were 1% high and 2% for 50 bond lengths, and 1% high and 13% for 53 coordination numbers. No formation energy or thermal conductivity was compared.", "properties": {"density": {"bar": "met", "least_change_taken_as_resolved": "12%"}, "Young's modulus": {"bar": "missed, with an error in a change of 21% (23% among films), against a bar of 11% and 64% for predicting no change", "least_change_taken_as_resolved": "26%"}, "refractive index": {"bar": "missed, with an error in a change of 4.1% among films, against a bar of 3.5% and 19% for predicting no change", "least_change_taken_as_resolved": "7%"}, "dielectric constant κ": {"bar": "missed, with an error in a change of 37% (45% among films), against a bar of 15% and 90% for predicting no change", "least_change_taken_as_resolved": "57%"}, "Tauc gap": {"bar": "missed, with an error in a change of 23%, against a bar of 9% and 39% for predicting no change", "least_change_taken_as_resolved": "26%"}, "mean bond length": {"bar": "missed, with an error in a change of 2.7% among films, against a bar of 2% and 22% for predicting no change", "least_change_taken_as_resolved": "4%"}, "mean coordination number": {"bar": "missed, with an error in a change of 13% (15% among films), against a bar of 10% and 69% for predicting no change", "least_change_taken_as_resolved": "17%"}}}, "known_limit": "In the comparison with measurements, five of nine films with much La or Zr had a calculated κ of 1.6 to 1.8 times the measured one, though two of LaLuO₃ had a third too little. So a rise in κ that comes from adding either may not be real.", "atoms_in_the_cell": {"Al": 19, "La": 24, "N": 17, "O": 39}, "density_g_per_cm3": 5.267, "youngs_modulus_gpa": 104.629, "mean_coordination": 5.349, "mean_bond_length_angstrom": 2.292, "formation_energy_ev_per_atom": -2.866, "static_dielectric_constant": 21.734, "refractive_index": 2.114, "tauc_gap_ev": 3.692, "bulk_modulus_gpa": 97.533, "shear_modulus_gpa": 39.596, "electronic_dielectric_constant": 4.284, "hse06_gap_between_levels_at_gamma_ev": 3.529, "failures": [], "structure_from_the_learned_potential": {"cubic_cell_side_angstrom": 11.391, "positions_angstrom": {"Al": [[0.589, 1.359, 8.831], [10.52, 1.159, 6.247], [7.494, 7.697, 0.061], [2.498, 11.143, 10.528], [4.738, 1.395, 5.116], [4.653, 4.231, 9.723], [6.173, 2.244, 9.173], [0.213, 3.673, 2.788], [0.217, 5.944, 0.726], [3.633, 1.262, 8.087], [2.255, 6.292, 2.939], [3.586, 4.138, 3.6], [6.031, 8.965, 1.725], [9.454, 8.105, 2.627], [8.017, 6.284, 5.119], [5.36, 7.072, 3.967], [9.329, 8.442, 5.856], [10.729, 3.833, 10.758], [7.694, 4.643, 10.285]], "La": [[9.197, 3.556, 7.641], [1.777, 2.23, 5.24], [9.856, 7.009, 8.935], [3.372, 7.093, 10.704], [7.798, 2.652, 4.194], [1.505, 4.637, 8.591], [5.659, 10.215, 10.158], [7.219, 0.213, 6.976], [9.411, 10.602, 9.781], [8.793, 5.306, 2.125], [5.506, 4.196, 6.728], [4.657, 9.823, 5.664], [2.279, 3.044, 0.657], [3.853, 11.235, 2.301], [11.305, 5.458, 5.253], [7.699, 10.47, 3.515], [0.862, 9.536, 4.559], [5.508, 4.872, 1.287], [7.501, 1.501, 0.583], [10.829, 0.471, 2.2], [6.472, 7.398, 8.13], [2.981, 6.83, 6.269], [0.646, 8.94, 0.84], [1.243, 9.329, 8.328]], "N": [[11.13, 4.195, 1.122], [6.331, 0.655, 4.629], [1.754, 6.851, 1.193], [7.854, 8.586, 9.843], [7.01, 0.639, 9.621], [4.233, 3.149, 5.036], [9.462, 7.254, 4.328], [5.276, 8.88, 3.428], [0.543, 2.867, 9.823], [4.404, 2.804, 8.611], [3.497, 4.782, 10.992], [4.061, 5.938, 3.307], [1.699, 4.524, 3.444], [7.857, 8.433, 1.773], [5.983, 10.795, 1.16], [6.235, 3.548, 10.507], [7.665, 5.89, 0.184]], "O": [[2.007, 4.818, 6.373], [11.013, 8.807, 9.991], [5.824, 9.575, 7.662], [8.206, 7.289, 6.624], [8.864, 1.559, 5.959], [10.15, 3.982, 3.75], [10.821, 8.558, 6.822], [2.148, 7.188, 8.57], [11.19, 2.827, 6.327], [10.37, 9.603, 2.824], [9.59, 0.345, 0.234], [5.573, 7.949, 0.261], [6.873, 6.124, 3.766], [6.979, 2.643, 7.613], [1.518, 7.218, 4.321], [10.424, 7.085, 1.477], [5.247, 7.129, 5.816], [2.596, 9.407, 10.874], [4.703, 0.719, 6.785], [1.928, 1.43, 7.622], [3.636, 11.289, 9.218], [2.501, 9.176, 6.273], [0.895, 11.31, 9.844], [9.076, 3.505, 10.316], [4.078, 3.192, 2.149], [8.484, 9.961, 5.665], [10.794, 5.362, 7.562], [7.31, 3.478, 2.027], [4.774, 5.647, 8.553], [2.834, 0.804, 0.448], [8.708, 1.049, 2.778], [11.254, 5.628, 10.366], [7.986, 4.63, 5.762], [1.666, 10.223, 2.486], [7.959, 5.419, 8.705], [0.088, 0.315, 5.066], [3.366, 0.379, 4.521], [10.533, 0.67, 7.974], [0.914, 2.055, 2.775]]}}, "structure_relaxed_by_dft": {"cubic_cell_side_angstrom": 11.408, "positions_angstrom": {"Al": [[0.588, 1.359, 8.83], [10.532, 1.167, 6.249], [7.507, 7.711, 0.059], [2.497, 11.168, 10.535], [4.751, 1.398, 5.134], [4.655, 4.236, 9.728], [6.169, 2.238, 9.183], [0.215, 3.692, 2.797], [0.212, 5.96, 0.732], [3.632, 1.259, 8.089], [2.256, 6.293, 2.954], [3.604, 4.142, 3.605], [6.04, 9.001, 1.717], [9.459, 8.122, 2.622], [8.021, 6.29, 5.12], [5.38, 7.073, 3.954], [9.35, 8.44, 5.851], [10.752, 3.845, 10.777], [7.705, 4.644, 10.306]], "La": [[9.205, 3.555, 7.661], [1.772, 2.255, 5.232], [9.866, 7.02, 8.953], [3.366, 7.109, 10.762], [7.777, 2.66, 4.209], [1.513, 4.646, 8.607], [5.665, 10.221, 10.147], [7.244, 0.22, 6.997], [9.429, 10.623, 9.81], [8.807, 5.318, 2.126], [5.508, 4.214, 6.73], [4.672, 9.838, 5.673], [2.27, 3.073, 0.659], [3.856, 11.3, 2.295], [11.301, 5.482, 5.284], [7.706, 10.48, 3.528], [0.875, 9.545, 4.576], [5.521, 4.845, 1.282], [7.514, 1.486, 0.595], [10.848, 0.476, 2.253], [6.504, 7.386, 8.144], [3.016, 6.826, 6.279], [0.649, 8.962, 0.85], [1.259, 9.326, 8.34]], "N": [[11.158, 4.206, 1.125], [6.345, 0.655, 4.654], [1.748, 6.866, 1.21], [7.876, 8.588, 9.843], [7.02, 0.626, 9.625], [4.272, 3.162, 5.042], [9.457, 7.266, 4.317], [5.294, 8.89, 3.429], [0.543, 2.873, 9.831], [4.398, 2.804, 8.624], [3.508, 4.793, 11.009], [4.071, 5.941, 3.3], [1.715, 4.523, 3.448], [7.862, 8.457, 1.765], [5.984, 10.829, 1.16], [6.24, 3.552, 10.506], [7.661, 5.9, 0.187]], "O": [[2.015, 4.821, 6.39], [11.023, 8.82, 9.992], [5.822, 9.568, 7.682], [8.247, 7.281, 6.638], [8.874, 1.574, 5.965], [10.174, 4.014, 3.755], [10.856, 8.572, 6.799], [2.164, 7.195, 8.594], [11.206, 2.832, 6.34], [10.384, 9.608, 2.845], [9.611, 0.329, 0.261], [5.59, 7.988, 0.249], [6.888, 6.115, 3.754], [6.974, 2.639, 7.622], [1.519, 7.213, 4.347], [10.424, 7.105, 1.462], [5.285, 7.108, 5.807], [2.602, 9.433, 10.888], [4.71, 0.713, 6.797], [1.927, 1.423, 7.621], [3.645, 11.315, 9.231], [2.515, 9.172, 6.293], [0.899, 11.326, 9.836], [9.098, 3.523, 10.324], [4.078, 3.17, 2.159], [8.485, 9.956, 5.693], [10.807, 5.371, 7.569], [7.324, 3.476, 2.023], [4.767, 5.656, 8.555], [2.81, 0.824, 0.44], [8.701, 1.049, 2.797], [11.271, 5.638, 10.388], [8.0, 4.638, 5.772], [1.655, 10.253, 2.486], [7.959, 5.421, 8.725], [0.08, 0.311, 5.07], [3.378, 0.397, 4.532], [10.533, 0.688, 7.98], [0.908, 2.067, 2.803]]}}, "run_times": ["melt and quench on the learned potential PET-MAD-S 1.6 (with VASP's single points, to correct its pressure), 6 runs (97 to 99 atoms): 6,876 to 7,083 s each on 4 vCPUs (AMD EPYC).", "r²SCAN+rVV10 relaxation in VASP, 6 runs (97 to 99 atoms): 483 to 1,928 s each on 16 vCPUs (AMD EPYC).", "r²SCAN response to a field in VASP, 4 runs (97 to 99 atoms): 2,030 to 3,954 s each on 16 vCPUs (AMD EPYC).", "r²SCAN+rVV10 force constants in VASP, 4 runs (97 to 99 atoms): 704 to 1,454 s each on 16 vCPUs (AMD EPYC).", "r²SCAN+rVV10 elastic constants in VASP, 6 runs (97 to 99 atoms): 1,141 to 2,005 s each on 16 vCPUs (AMD EPYC, Intel Xeon).", "HSE06 levels in VASP, 4 runs (97 to 99 atoms): 301 to 482 s each on 16 vCPUs (AMD EPYC).", "r²SCAN optical spectrum in VASP, 4 runs (97 to 99 atoms): 870 to 1,671 s each on 16 vCPUs (AMD EPYC, Intel Xeon)."]}